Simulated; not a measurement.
{"formula": "Na2CdSnBr6", "space_group": "R3", "property": "relaxed structure and formation energy", "method": {"name": "r²SCAN+rVV10", "program": "dft"}, "notes": ["A learned potential took the relaxation's first steps, and DFT finished it. No distortion of lower symmetry was looked for, except any that an order of spins or orbitals brings, so the crystal may be unstable against one.", "The values with spin–orbit coupling rest on a further run, with no atom moved. All the others leave it out.", "The hull is built from a list of measured and predicted phases of these elements, in the same method. Most of those were relaxed by a learned potential and then loosely by DFT, which in a few left the potential's cell as it was.", "A label such as Na1 counts that element's sites, in the structure's order.", "The formation energy is relative to bcc Na, hcp Cd, grey Sn and solid Br₂.", "Our list of phases has no other structure of this formula, so none was compared.", "The gap of a halide in r²SCAN+rVV10 is typically 25 to 35% too narrow, by our tests."], "values": {"formation_energy_eV_per_atom": -1.245, "energy_above_hull_meV_per_atom": 39, "cohesive_energy_eV_per_atom": 2.84, "band_gap_eV": 2.58, "gap_is_direct": false, "least_direct_gap_eV": 2.88, "density_g_per_cm3": 4.19, "volume_Å3_per_atom": 29.98, "magnetic_order": "none", "formation_energy_with_spin_orbit_eV_per_atom": -1.239, "band_gap_with_spin_orbit_eV": 2.54, "least_direct_gap_with_spin_orbit_eV": 2.85, "dimensions_of_bonding": 3, "is_polar": true, "nearest_neighbours_Å": {"Cd–Br": 2.74, "Na–Br": 2.88, "Sn–Br": 2.91}, "neighbours": {"Na1": "6 Br (3 at 2.88 and 3 at 2.98 Å) [NaBr₆ octahedron, angles 83 to 100°]", "Na2": "6 Br (3 at 2.89 and 3 at 2.99 Å) [NaBr₆ octahedron, angles 79 to 100°]", "Cd": "6 Br (3 at 2.74 and 3 at 2.84 Å) [CdBr₆ octahedron, angles 84 to 97°]", "Sn": "6 Br (3 at 2.91 and 3 at 3.04 Å) [SnBr₆ octahedron, angles 83 to 98°]", "Br1": "1 Cd at 2.74 Å, 2 Na at 2.89 and 2.98 Å and 1 Sn at 3.04 Å", "Br2": "1 Cd at 2.84 Å, 2 Na at 2.88 and 2.99 Å and 1 Sn at 2.91 Å"}, "shortest_distances_of_other_pairs_Å": {"Na–Sn": 3.8, "Na–Cd": 3.85}, "lowest_mixture_of_other_formulas": [{"formula": "NaBr", "space_group": "Fm-3m", "share_of_atoms": 0.4, "formation_energy_eV_per_atom": -1.8, "structure_is_from": "the Materials Project"}, {"formula": "CdBr2", "space_group": "P6_3mc", "share_of_atoms": 0.3, "formation_energy_eV_per_atom": -1.048, "structure_is_from": "the Materials Project"}, {"formula": "SnBr2", "space_group": "Pnma", "share_of_atoms": 0.3, "formation_energy_eV_per_atom": -0.832, "structure_is_from": "the Materials Project"}], "energy_above_that_mixture_meV_per_atom": 39}, "structure": {"cell": {"a": 7.255, "c": 19.73}, "sites": [["Na", "3a", 0, 0, 0], ["Na", "3a", 0, 0, 0.4954], ["Cd", "3a", 0, 0, 0.6904], ["Sn", "3a", 0, 0, 0.1927], ["Br", "9b", 0.021, 0.3356, 0.7607], ["Br", "9b", 0.0325, 0.669, 0.2655]], "relaxed_in": "r²SCAN+rVV10", "before_relaxation": {"source": "a calculated one from the Alexandria database", "space_group": "R3", "cell": {"a": 7.425, "c": 20.037}, "sites": [["Na", "3a", 0, 0, 0], ["Na", "3a", 0, 0, 0.4968], ["Cd", "3a", 0, 0, 0.6949], ["Sn", "3a", 0, 0, 0.1961], ["Br", "9b", 0.0289, 0.3379, 0.7643], ["Br", "9b", 0.0395, 0.6768, 0.269]]}}, "notes_on_the_results": {"notes": ["Through its 6 Br, Na1 shares a face with 1 Sn, edges with 3 Cd, and corners with 6 Na (Na–Br–Na 127 to 133°) and 3 Sn. Through its 6 Br, Na2 shares a face with 1 Cd, edges with 3 Sn, and corners with 6 Na (Na–Br–Na 127 to 133°) and 3 Cd. Through its 6 Br, Cd shares a face with 1 Na, edges with 3 Na, and corners with 3 Na and 6 Sn. Through its 6 Br, Sn shares a face with 1 Na, edges with 3 Na, and corners with 3 Na and 6 Cd.", "No moments survive from a start with parallel spins.", "The band gap is indirect, from the zone-boundary point k = (0, 0.5, 1) to the zone-boundary point k = (0.5, 0, 0.5). The least direct gap lies at the zone-boundary point k = (0.5, 0, 0.5). Here k is in the reciprocal axes of the conventional cell."], "on_the_method": {"known_error": "On compounds with a large volume per atom in our tests, it missed measured formation enthalpies by 0.06 eV per atom and volumes by 1.7% on average. Its competing phases and elements may have used any of our builds. Put on one zero, their energies agreed within 0.13 meV per atom in nine of ten, but about one magnetic run in fifty ended in another state."}}, "run_times": {"relaxation_and_ground_state": ["The learned potential PET-MAD, first guess at the structure, which DFT may not use (10 atoms): 12 s on 4 vCPUs (Intel Xeon).", "r²SCAN+rVV10 single point, 3 runs (10 atoms): from 9 s (25 k-points) to 26 s (5×5×5 k-mesh) on 4 vCPUs (Intel Xeon), summing to 61 s.", "r²SCAN+rVV10 relaxation (10 atoms, 50 k-points, 6 steps): 8 s on 16 vCPUs (Intel Xeon).", "r²SCAN+rVV10 single point with band energies (10 atoms, 50 k-points, bands at 42 k-points): 12 s on 16 vCPUs (Intel Xeon).", "r²SCAN+rVV10 single point with band energies (10 atoms, 50 k-points, bands at 14 k-points): 15 s on 4 vCPUs (Intel Xeon).", "r²SCAN+rVV10+SOC single point with band energies (10 atoms, 25 k-points, bands at 8 k-points): 7 s on 16 vCPUs (Intel Xeon).", "Together these used 13 vCPU-minutes."]}}